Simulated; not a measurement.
{"material": "ZnO with Li on 8.33% of the cation sites and Al on 8.33% of the cation sites, stress-free", "wanted": "its permittivity, stiffness and piezoelectric constants", "series": ["ZnO with 4 Li on cation sites and 4 X on cation sites, in a cell of 48 formula units, stress-free: the element X changes", "ZnO with n Li on cation sites and n Al on cation sites, in a cell of 48 formula units, stress-free: the number n changes"], "method": "Plane-wave PAW DFT in our DFT code, at 0 K, in a neutral periodic cell of 48 formula units, Zn40Li4Al4O48, with a smooth cutoff centred at 570 eV (510 in HSE06). Structures were searched with the learned potential PET-MAD, and relaxed on the forces of r²SCAN+rVV10. The cations are in one fixed quasi-random arrangement. The cell's a and c are relaxed, and it keeps its hexagonal shape. Values in r²SCAN, PBEsol, LDA and HSE06 are each relaxed again in that functional, on its own lattice. Gaps are between the last filled and the first empty level on four k-points that include Γ, after a search for lower electronic states. Optical permittivities and Born charges are by perturbation theory, on k-points that our DFT code refines. The ions' harmonic response, the stiffness and the Berry phases are by finite differences on a shifted 2×2×2 k-mesh, and in HSE06 on those four points.", "definitions": "Permittivities are relative and at fixed strain, stiffnesses are at fixed field, and piezoelectric constants are the proper ones. All are those of one domain, with no part from moving walls, hopping defects or a change of phase. Axis 3 is c, from a cation to the anion that it bonds along c, and the tensors are averaged about it. d33f = e33/C33 and e31f = e31 − e33·C13/C33 are a clamped film's, kt² = e33²/(e33² + ε₀·ε33·C33), and the sound speed is the longitudinal one at open circuit. The effective polar frequency is that at which one vibration with all the Born charges' strength would give the ions' part of the permittivity. The shifts are means along axis 3, for a field or a strain along it, and linearity is tested only there. Coordinations are Hoppe's effective ones.", "known_errors": ["Mean errors of r²SCAN+rVV10 against measurements at room temperature, with marks that were set beforehand: undoped wurtzites' stiffness, 5% on 15 values (mark 10%); undoped wurtzites' piezoelectric constants, 17% on 6 values (mark 20%); undoped wurtzites' static permittivity, 8% on 5 values (mark 15%); d33 in wurtzite alloys other than AlScN, 57% on 4 values (mark 30%), which misses; their gain in d33, 37% on 6 changes with doping (mark 50%); wurtzites' optical permittivity, 12% on 11 values (mark 10%) and 37% on 5 changes with doping (mark 50%), which misses.", "For ZnO and its alloys alone, the sizes were off by these amounts: static permittivity +12 to +18% (2 values); constants e +9 to +43% (3 values); constants d +71 to +122% (2 values); stiffness −19 to +14% (5 values); optical permittivity +13 to +20% (7 values).", "Most alloys' measured values are films' or resonators', and laboratories differ by up to about half, so that error may not all be the method's. Strained films, GaN's piezoelectric constants and hosts other than AlN, GaN and ZnO weren't checked against measurements.", "Against denser k-meshes, in three alloys, the semilocal permittivities, stiffnesses and e33 moved by 0.2% at most, and the shears' e by under 2%.", "In 8 polar cells VASP, along our DFT code's patterns of shifts, differed on average by 12.6% in the ions' part of ε33, 1.2% in e33 and 0.3% in C33.", "In 12 nitride alloys, the standard deviation between two or three quasi-random arrangements was 0 to 8% in e33, 1 to 12% in d33f and 0 to 5% in ε33."], "phases": {"wurtzite": {"static_permittivity_33": {"r²SCAN+rVV10": 9.68, "r²SCAN": 9.88, "PBEsol": 10.74, "LDA": 10.05, "HSE06": 9.62}, "static_permittivity_11": {"r²SCAN+rVV10": 8.59, "r²SCAN": 8.7, "PBEsol": 9.61, "LDA": 9.04, "HSE06": 8.25}, "optical_permittivity_33": {"r²SCAN+rVV10": 4.08, "r²SCAN": 4.04, "PBEsol": 4.7, "LDA": 4.57, "HSE06": 3.59}, "optical_permittivity_11": {"r²SCAN+rVV10": 4.02, "r²SCAN": 3.98, "PBEsol": 4.66, "LDA": 4.52, "HSE06": 3.53}, "e33_C_per_m2": {"r²SCAN+rVV10": 1.28, "r²SCAN": 1.18, "PBEsol": 1.17, "LDA": 1.27, "HSE06": 1.04}, "e31_C_per_m2": {"r²SCAN+rVV10": -0.68, "r²SCAN": -0.64, "PBEsol": -0.64, "LDA": -0.69, "HSE06": -0.57}, "e15_C_per_m2": {"r²SCAN+rVV10": -0.5, "r²SCAN": -0.46, "PBEsol": -0.46, "LDA": -0.5, "HSE06": -0.4}, "d33_pm_per_V": {"r²SCAN+rVV10": 13.3, "r²SCAN": 12.0, "PBEsol": 12.3, "LDA": 12.5, "HSE06": 10.1}, "d31_pm_per_V": {"r²SCAN+rVV10": -6.4, "r²SCAN": -5.8, "PBEsol": -6.0, "LDA": -6.1, "HSE06": -4.8}, "d15_pm_per_V": {"r²SCAN+rVV10": -13.1, "r²SCAN": -11.8, "PBEsol": -12.6, "LDA": -13.1, "HSE06": -9.3}, "d33f_pm_per_V": {"r²SCAN+rVV10": 6.6, "r²SCAN": 6.16, "PBEsol": 6.25, "LDA": 6.17, "HSE06": 5.52}, "e31f_C_per_m2": {"r²SCAN+rVV10": -1.35, "r²SCAN": -1.24, "PBEsol": -1.23, "LDA": -1.35, "HSE06": -1.07}, "thickness_coupling_kt2_percent": {"r²SCAN+rVV10": 9.0, "r²SCAN": 7.7, "PBEsol": 7.2, "LDA": 8.1, "HSE06": 6.3}, "C33_GPa": {"r²SCAN+rVV10": 194, "r²SCAN": 192, "PBEsol": 188, "LDA": 206, "HSE06": 188}, "C11_GPa": {"r²SCAN+rVV10": 199, "r²SCAN": 197, "PBEsol": 190, "LDA": 207, "HSE06": 199}, "C12_GPa": {"r²SCAN+rVV10": 119, "r²SCAN": 114, "PBEsol": 110, "LDA": 123, "HSE06": 107}, "C13_GPa": {"r²SCAN+rVV10": 102, "r²SCAN": 97, "PBEsol": 94, "LDA": 107, "HSE06": 90}, "C44_GPa": {"r²SCAN+rVV10": 38, "r²SCAN": 39, "PBEsol": 37, "LDA": 38, "HSE06": 43}, "sound_speed_along_c_km_per_s": {"r²SCAN+rVV10": 6.33, "r²SCAN": 6.28, "PBEsol": 6.19, "LDA": 6.4, "HSE06": 6.21}, "gap_eV": {"r²SCAN+rVV10": 1.29, "r²SCAN": 1.33, "PBEsol": 0.81, "LDA": 0.89, "HSE06": 2.56}, "lattice_constants_A": {"r²SCAN+rVV10": [3.206, 5.143], "r²SCAN": [3.216, 5.161], "PBEsol": [3.21, 5.164], "LDA": [3.169, 5.1], "HSE06": [3.228, 5.174]}, "what_explains_them_in_r²SCAN+rVV10": {"c_over_a": 1.604, "mean_u": 0.3822, "least_and_most_buckling_of_a_column_A": [0.51, 0.69], "volume_per_cation_site_A3": 22.88, "density_g_per_cm3": 5.32, "by_element": {"Zn": {"coordination": 3.9, "bond_A": 1.96, "bader_charge_e": 1.29, "born_charge_11_33_e": [2.05, 2.09], "shift_against_O_pm_per_MV_per_cm": 0.37, "shift_against_O_pm_per_percent_of_strain": 1.38}, "Li": {"coordination": 4.0, "bond_A": 1.951, "bader_charge_e": 0.89, "born_charge_11_33_e": [1.02, 1.06], "shift_against_O_pm_per_MV_per_cm": 0.28, "shift_against_O_pm_per_percent_of_strain": 0.52}, "Al": {"coordination": 4.0, "bond_A": 1.79, "bader_charge_e": 2.56, "born_charge_11_33_e": [2.7, 2.72], "shift_against_O_pm_per_MV_per_cm": 0.18, "shift_against_O_pm_per_percent_of_strain": 0.88}, "O": {"coordination": 3.8, "bond_A": 1.936, "bader_charge_e": -1.36, "born_charge_11_33_e": [-2.02, -2.06]}}, "effective_polar_frequency_11_33_per_cm": [404, 371], "ions'_part_of_the_permittivity_33": {"linear": 5.6, "between fields of ±1 MV/cm": 5.6}, "with_the_ions_clamped": {"e33_C_per_m2": -0.58, "C33_GPa": 310}, "ions'_part_of_e33_C_per_m2": {"linear": 1.86, "between strains of ±0.5%": 1.86}}}}, "changes": {"from": "ZnO, stress-free", "the wurtzite phase's static permittivity along c": {"r²SCAN+rVV10": 0.16, "r²SCAN": 0.23, "PBEsol": -0.12, "LDA": -0.06, "HSE06": 0.58, "methods_agree_on_the_sign": "no"}, "the wurtzite phase's e33, in C/m²": {"r²SCAN+rVV10": -0.05, "r²SCAN": -0.08, "PBEsol": -0.08, "LDA": -0.05, "HSE06": -0.12, "methods_agree_on_the_sign": "yes"}, "the wurtzite phase's d33 with its plane clamped, in pm/V": {"r²SCAN+rVV10": 0.65, "r²SCAN": 0.45, "PBEsol": 0.5, "LDA": 0.66, "HSE06": 0.22, "methods_agree_on_the_sign": "yes"}, "the wurtzite phase's thickness coupling kt², in %": {"r²SCAN+rVV10": 0.4, "r²SCAN": -0.1, "PBEsol": 0.3, "LDA": 0.6, "HSE06": -0.8, "methods_agree_on_the_sign": "no"}, "the wurtzite phase's C33, in GPa": {"r²SCAN+rVV10": -29, "r²SCAN": -29, "PBEsol": -29, "LDA": -33, "HSE06": -31, "methods_agree_on_the_sign": "yes"}}, "r²SCAN+rVV10_structure_of_the_wurtzite_phase": {"cell_A": [[9.617, 0.0, 0.0], [0.0, 11.105, 0.0], [0.0, 0.0, 10.286]], "fractional_positions": {"Zn": "0.9974 0.9988 0.9969; 0.1690 0.2499 0.9972; 0.9997 0.1657 0.2483; 0.1666 0.4153 0.2516; 0.0044 0.9990 0.5011; 0.1711 0.2456 0.5025; 0.0015 0.1661 0.7515; 0.1762 0.4218 0.7482; 0.0007 0.4996 0.9994; 0.1718 0.7517 0.9938; 0.0009 0.6695 0.2508; 0.1700 0.9188 0.2547; 0.0007 0.5008 0.5062; 0.1657 0.7533 0.5091; 0.0021 0.6683 0.7554; 0.1724 0.9154 0.7462; 0.3382 0.9997 0.9920; 0.5015 0.2476 0.9921; 0.3342 0.1632 0.2510; 0.4967 0.4147 0.2486; 0.4962 0.2473 0.5062; 0.3375 0.1659 0.7437; 0.3361 0.5017 0.9925; 0.4983 0.7528 0.9875; 0.5020 0.9224 0.2484; 0.4993 0.7547 0.5068; 0.4978 0.9167 0.7499; 0.8296 0.2460 0.9987; 0.6637 0.1640 0.2443; 0.6595 0.0006 0.4979; 0.8314 0.2460 0.5027; 0.6620 0.1669 0.7539; 0.8305 0.4153 0.7529; 0.6636 0.4965 0.9903; 0.8300 0.7559 0.9986; 0.8296 0.9196 0.2503; 0.6636 0.4985 0.5078; 0.8339 0.7525 0.5048; 0.6617 0.6647 0.7516; 0.8300 0.9189 0.7537", "Li": "0.3343 0.9994 0.5004; 0.4974 0.4193 0.7490; 0.3351 0.6648 0.7499; 0.6669 0.9998 0.9981", "Al": "0.3358 0.6626 0.2523; 0.3337 0.5005 0.5031; 0.8334 0.4186 0.2537; 0.6664 0.6634 0.2546", "O": "0.0002 0.9978 0.1911; 0.1662 0.2525 0.1904; 0.0003 0.1695 0.4384; 0.1797 0.4258 0.4438; 0.0000 0.9998 0.6914; 0.1657 0.2535 0.6915; 0.9999 0.1683 0.9441; 0.1669 0.4189 0.9418; 0.9866 0.4944 0.1997; 0.1838 0.7393 0.1987; 0.9999 0.6655 0.4396; 0.1678 0.9131 0.4403; 0.9993 0.4993 0.6938; 0.1679 0.7464 0.6943; 0.9990 0.6677 0.9518; 0.1661 0.9171 0.9413; 0.3336 0.9973 0.1848; 0.4990 0.2537 0.1881; 0.3340 0.1679 0.4376; 0.4862 0.4272 0.4405; 0.3343 0.0006 0.6881; 0.5014 0.2554 0.6917; 0.3321 0.1673 0.9377; 0.4988 0.4164 0.9450; 0.3315 0.5115 0.1957; 0.5014 0.7254 0.2045; 0.3339 0.6503 0.4278; 0.4985 0.9119 0.4342; 0.3332 0.5035 0.6708; 0.4994 0.7480 0.6904; 0.3344 0.6663 0.9431; 0.5044 0.9164 0.9418; 0.6674 0.9997 0.1871; 0.8316 0.2682 0.1972; 0.6646 0.1706 0.4355; 0.8330 0.4183 0.4270; 0.6662 0.0012 0.6868; 0.8339 0.2499 0.6905; 0.6678 0.1645 0.9432; 0.8343 0.4162 0.9464; 0.6814 0.5061 0.2059; 0.8171 0.7405 0.1986; 0.6666 0.6639 0.4270; 0.8328 0.9171 0.4404; 0.6681 0.4994 0.6914; 0.8322 0.7483 0.6932; 0.6672 0.6645 0.9473; 0.8320 0.9174 0.9425"}}, "run_times": ["one phase's search with PET-MAD, and its r²SCAN+rVV10 relaxations in our DFT code, 2 runs (96 atoms): 184 to 228 s each on 8 vCPUs (Intel Xeon).", "r²SCAN+rVV10 relaxations and responses to fields and strains, for 1 phase, in our DFT code (96 atoms): 5,479 s on 16 vCPUs (Intel Xeon).", "the phases relaxed again in r²SCAN, in our DFT code, with steps from PET-MAD (96 atoms): 144 s on 8 vCPUs (Intel Xeon).", "r²SCAN relaxations and responses to fields and strains, for 1 phase, in our DFT code (96 atoms): 3,327 s on 16 vCPUs (AMD EPYC).", "the phases relaxed again in PBEsol, in our DFT code, with steps from PET-MAD (96 atoms): 51 s on 8 vCPUs (Intel Xeon).", "PBEsol relaxations and responses to fields and strains, for 1 phase, in our DFT code (96 atoms): 4,056 s on 16 vCPUs (Intel Xeon).", "the phases relaxed again in LDA, in our DFT code, with steps from PET-MAD (96 atoms): 48 s on 8 vCPUs (Intel Xeon).", "LDA relaxations and responses to fields and strains, for 1 phase, in our DFT code (96 atoms): 1,916 s on 16 vCPUs (AMD EPYC 9R45).", "HSE06 relaxations and responses to fields and strains, for 1 phase, in our DFT code (96 atoms): 15,654 s on 16 vCPUs (AMD EPYC)."]}